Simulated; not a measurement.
{"formula": "ZrPd8Ga2", "space_group": "C2/m", "property": "Bader charges", "method": {"name": "r²SCAN, with Bader's analysis of the density", "program": "our DFT code", "known_error": "In our tests on over 100 crystals, our DFT code's and VASP's mean charges of an element differed by 0.01 e in the median, and by about 0.3 e at most, in perchlorates, where our DFT code's match a calculation with all the electrons."}, "notes": ["Sites are numbered by element in the order of the structure's list, and are given only where an element's atoms differ by 0.05 e or more.", "A Bader charge is not an oxidation state: in a salt it's usually smaller, and in an alloy it also counts how the atoms share the space.", "Our own script averages the atoms' charges, and gives any maximum of the density on a bond between two like atoms of a non-metal or metalloid to those atoms.", "Electrons between the atoms, as in an electride, count as an atom's unless the density has a maximum there."], "structure": {"cell": {"a": 13.866, "b": 4.091, "c": 6.423, "beta": 112.48}, "sites": [["Zr", "2a", 0, 0, 0], ["Pd", "4i", 0.1075, 0, 0.4673], ["Pd", "4i", 0.1789, 0, 0.9309], ["Pd", "4i", 0.3453, 0, 0.7783], ["Pd", "4i", 0.4619, 0, 0.2703], ["Ga", "4i", 0.2887, 0, 0.3388]], "relaxed_in": "r²SCAN", "starting_structure": "a calculated one from the Alexandria database"}, "values": {"mean_charges_e": {"Zr": 1.82, "Pd": -0.39, "Ga": 0.66}, "charges_of_unlike_sites_e": {"Pd1": -0.39, "Pd2": -0.36, "Pd3": -0.45, "Pd4": -0.38}, "mean_basin_volumes_Å3": {"Zr": 12.5, "Pd": 16.6, "Ga": 11.6}}, "ground_state": {"method": "r²SCAN", "program": "our DFT code", "energy_above_hull_meV_per_atom": 75, "magnetic_order": "none"}, "run_times": {"this_property": ["Our DFT code, r²SCAN single point with Bader charges (11 atoms, 560 k-points): 25 s on 16 vCPUs (Intel Xeon)."]}}